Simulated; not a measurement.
{"formula": "Zr3CuO", "space_group": "Cmcm", "property": "plasma frequency and Fermi velocity", "method": {"name": "r²SCAN", "program": "The DFT code and BoltzTraP2 26.3.1", "known_error": "In our tests on 28 metals, its plasma frequencies missed the measured ones by 13% in the median and were mostly too high, most of all in the magnets Fe and FeSn, at 1.7 and 2.6 times the measured."}, "notes": ["BoltzTraP2 interpolated the bands from 560 irreducible k-points. The sums over the Fermi surface are at 300 K, without spin–orbit coupling. The plasma frequency is Drude's, unscreened. All electrons are taken to have one mean free path λ, which isn't calculated. Correlations that make electrons heavier are left out.", "The remaining notes are on the crystal's structure and ground state.", "r²SCAN binds monovalent Cu in oxides too weakly against divalent Cu and the metal, by about 0.1 eV for each Cu atom in our test against measurement. So it makes Cu₂O unstable against CuO and Cu, though the real one is stable."], "structure": {"cell": {"a": 3.366, "b": 11.081, "c": 8.811}, "sites": [["Zr", "4c", 0, 0.059, 0.25], ["Zr", "8f", 0, 0.3686, 0.054], ["Cu", "4c", 0, 0.751, 0.25], ["O", "4a", 0, 0, 0]], "relaxed_in": "r²SCAN", "starting_structure": "a calculated one from the Alexandria database"}, "values": {"plasma_frequency_eV": 3.02, "rms_fermi_velocity_1e5_m_per_s": 2.79, "resistivity_times_mean_free_path_1e-16_ohm_m2": 17.1, "lowest_plasma_frequency_eV": 2.09, "highest_plasma_frequency_eV": 4.16, "resistivity_times_mean_free_path_along_best_axis_1e-16_ohm_m2": 9.73, "resistivity_times_mean_free_path_along_worst_axis_1e-16_ohm_m2": 29.6}, "ground_state": {"method": "r²SCAN", "program": "dft", "energy_above_hull_meV_per_atom": 8, "magnetic_order": "none"}, "notes_on_the_results": {"notes": ["The plasma frequency is 4.16 eV along a, 2.38 along c and 2.09 along b, with a root mean square of 3.02.", "The resistivity times λ is 9.73 × 10⁻¹⁶ Ω m² along a, 25.6 along c and 29.6 along b, with a harmonic mean of 17.1."]}, "run_times": {"this_property": ["r²SCAN single point with band energies, 5 runs (10 atoms, 288 k-points): from 9 s (bands at 96 k-points) to 14 s (bands at 560 k-points) on 16 vCPUs (AMD EPYC), summing to 62 s.", "BoltzTraP2, band interpolation and Boltzmann transport, 3 runs (10 atoms, 8 bands): from 4 s (96 irreducible k-points) to 5 s (560 irreducible k-points) on 4 vCPUs (AMD EPYC), summing to 13 s.", "Together these used 17 vCPU-minutes."]}}